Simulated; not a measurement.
{"formula": "BaHo2PdO5", "space_group": "P4/mbm", "property": "large polarons", "method": {"name": "r²SCAN, by Fröhlich's model and Feynman's solution of it, from the band masses, the Born charges and the vibrations at Γ", "program": "our DFT code", "known_error": "In our tests on six simple semiconductors and halides, the electrons' coupling lay within 20% of the value that follows from measurements in five (listed by Devreese, arXiv:cond-mat/0004497) and was half of it in CuCl (whose measured phonon we took from memory), and holes, edges of d or f bands and compounds of Pb, Bi or Po weren't tested; none of those tests used our PAW files with 4f in the core."}, "notes": ["With 4f held in the core, the band edges are those of the other electrons, and the real crystal may have a 4f level between them.", "Masses are in electron masses, at the polar phonons' energy from each band edge, and α is the Fröhlich coupling. The model leaves out short-range forces, which can trap a carrier whatever its α.", "Here k is in the reciprocal vectors of the cell that is given.", "The remaining notes are on the crystal's structure and ground state.", "Ho is calculated as trivalent, with its 4f electrons held in the core, so their moment and levels are left out. Its PAW file is pslibrary's, regenerated with an added f projector that was set by agreement with VASP.", "The gap in r²SCAN is usually too narrow, but the 4f levels that are left out, above all Pr's and Tb's, can really lie inside a wide gap, and make the real one narrower still."], "structure": {"cell": {"a": 6.48, "c": 5.847}, "sites": [["Ba", "2a", 0, 0, 0], ["Ho", "4h", 0.1731, 0.6731, 0.5], ["Pd", "2d", 0, 0.5, 0], ["O", "2b", 0, 0, 0.5], ["O", "8k", 0.3592, 0.8592, 0.2603]], "relaxed_in": "r²SCAN", "starting_structure": "a measured one from the Crystallography Open Database"}, "values": {"electron_frohlich_coupling": 4.74, "electron_polaron_binding_meV": 257, "electron_polaron_mass_m_e": null, "hole_frohlich_coupling": 4.39, "hole_polaron_binding_meV": 236, "hole_polaron_mass_m_e": null, "mean_longitudinal_polar_phonon_meV": 50}, "ground_state": {"method": "r²SCAN", "program": "our DFT code", "energy_above_hull_meV_per_atom": 3, "magnetic_order_without_4f_moments": "none"}, "notes_on_the_results": {"notes": ["ε∞ is 5.09 and ε₀ is 22.8, and 1/ε∞ − 1/ε₀, as a mean over directions, is 0.153. The longitudinal polar modes that screen most lie between 25 and 88 meV. One mean stands for them only roughly.", "Electrons, at a point near k = (0.29, 0.29, 0.5): the conductivity mass is 3.0, and α uses ⟨√m⟩² = 3.3. Summed over the polar modes, α is 4.74, and with a mean phonon of 50 meV the length √(ħ/2mω) is 4.8 Å. The polaron is bound by 257 meV, and its mass is 17. With the band's anisotropy, the coupling adds to the polaron's mass, to first order, as α = 6.28 would in a round band. By direction and band, the masses run from about 1.4 to 16 or more, so one mass stands for them only roughly. The polaron's mass counts as no value, since at so strong a coupling it rises steeply with any error in α, and the carrier may trap itself.", "Holes, at Z: the conductivity mass is 3.2, and α uses ⟨√m⟩² = 2.9, over 3 bands. Summed over the polar modes, α is 4.39, and with a mean phonon of 50 meV the length √(ħ/2mω) is 5.1 Å. The polaron is bound by 236 meV, and its mass is 10. The bands' mixing, which is left out, would make the polaron heavier. By direction and band, the masses run from about 1.6 to 6.6 or more, so one mass stands for them only roughly. So heavy a carrier, with so short a length, may really be a small polaron, which this model doesn't describe. The band is no ellipsoid, and by a rough estimate its warping could change the polaron's mass by over a fifth. So the polaron's mass counts as no value. Another valley at M, 0.08 eV further from the gap, is left out.", "Each band within 0.12 eV of an edge is calculated out to 0.4 Å⁻¹ from it, and interpolated smoothly between the calculated directions. The conductivity mass is from the carriers' mean squared speed in those bands, by Boltzmann's weights. Their kT is set to two fifths of the phonons' energy, so that a parabolic band's current would be carried at that energy.", "For the coupling and the range of masses, a band is taken as a parabola in each direction, which understates α and the polaron's mass where it flattens further out. Where it doesn't reach the phonons' energy, the parabola is fitted where it comes nearest to that, and is rough. In the coupling, a split-off band counts by its Boltzmann factor at 300 K, or is left out if it's over 0.04 eV away and flat in some direction. A polaron's mass is the conductivity mass times the factor that Feynman's whole solution gives for the ellipsoid that best fits its band."]}, "run_times": {"this_property": ["Our DFT code, r²SCAN DFPT Γ-point phonons, permittivity and Born charges with their ground state (18 atoms, 54 k-points, 96-point k-mesh for the field's response in a reduced basis): 4.3 min on 16 vCPUs (AMD EPYC).", "Our DFT code, r²SCAN single point with band energies (18 atoms, 36 k-points, bands at 91 k-points): 12 s on 16 vCPUs (AMD EPYC).", "Our DFT code, r²SCAN single point with band energies, 6 runs (18 atoms, 36 k-points): from 10 s (bands at 10 k-points) to 18 s (bands at 49 k-points) on 4 vCPUs (AMD EPYC), summing to 82 s.", "Together these used 77 vCPU-minutes."]}}